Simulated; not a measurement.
{"series": "Wet etching by H₂O₂, as an oxidant, with 3 further water molecules: Ge(GeH₃)–GeH₃, with OH or F on the centre", "what_changes": "the number of F groups on the centre", "about": "These values are gathered from the members' own records, and the series may have further members that aren't given here. A pair of members is compared in the methods that have both. The methods disagree on it if two put it in opposite orders, each by more than any stated margin, and it's otherwise too close to tell if one is within that margin. Signs are counted likewise. A percentage is null where the mean size is within the margin. Agreement between methods doesn't show that they're right.", "quantities": [{"quantity": "the free-energy barrier at 25 °C, in kJ/mol, as the largest rise from the separate reactants, their complex or an intermediate", "methods_and_checks": ["Each cluster is a free molecule, whose name gives the bond that breaks after a dash, or as atoms 1 and 2 of its SMILES, and one step's rate isn't a film's etch rate. The functionals' values are def2-TZVPD single points by PySCF 2.15.1, in SMD water unless another continuum is named, on B3LYP-D4's structures, which a learned potential proposed, and with B3LYP-D4's vibrations. Any CCSD(T) is Psi4 1.11's DLPNO, with MP2's correction to the basis limit and ωB97M-V's solvation. The separate reactants are the cluster alone, and the etchant with its waters, each at 1 mol/L but for water, which is pure. Every method's barrier is along the path whose top is the lowest found by ωB97M-V, though it may start from a minimum beside that path, and every method's highest free energy is on that same path, which needn't be the lowest by the other methods. These calculations missed their check against measurements. ωB97M-V's barriers are 13 kJ/mol (17%) off on average for molecules in water, and order 49 of 53 clearly different pairs rightly, but its differences are about as far off as the measured ones are large. Against films' etch rates it's 27 kJ/mol (30%) off for Si, Ge and their compounds, and 44 (54%) too low for metals' oxides. It orders only 24 of 35 clear pairs of films rightly, and wrongly makes nitride faster than silica in dilute HF, and Ge slower than Si in H₂O₂.", "In our oxidations by peroxides, ωB97M-V is on average 14 kJ/mol (about 12% of the barrier) above CCSD(T) at 100 highest saddles whose O–O is over 1.7 Å, by up to 49, but on average level with it at 292 shorter ones. So a barrier with a long O–O is probably too high, and its choice between two mechanisms with unlike O–O lengths is unreliable.", "The products' complex is the lowest oxidised form that was found, which may lie further steps beyond the last saddle."], "members": [{"member": "Ge(GeH₃)(OH)F–GeH₃", "note": "Oxidation in several steps.", "ωB97M-V": 119.1, "PBE0-D3(BJ)": 104.6, "r²SCAN-D4": 69.6, "LC-ωPBE-D3(BJ)": 139.6, "ωB97M-V in C-PCM": 112.2}, {"member": "Ge(GeH₃)F₂–GeH₃", "note": "Oxidation in several steps.", "ωB97M-V": 118.7, "PBE0-D3(BJ)": 106.3, "r²SCAN-D4": 69.1, "LC-ωPBE-D3(BJ)": 140.5, "ωB97M-V in C-PCM": 121.9}], "agreement": {"margin": 4.0, "all methods": {"on_each_member's_sign": {"agree": 2, "disagree": 0}, "on_each_pair's_order": {"agree": 0, "disagree": 0, "too_close_to_tell": 1}}, "PBE0-D3(BJ) against ωB97M-V": {"on_each_member's_sign": {"agree": 2, "disagree": 0}, "on_each_pair's_order": {"agree": 0, "disagree": 0, "too_close_to_tell": 1}, "mean_difference": -13.5, "mean_absolute_difference_as_percent_of_the_mean_size": 11.3, "mean_absolute_difference_in_changes_between_members_as_percent_of_their_mean_size": null}, "r²SCAN-D4 against ωB97M-V": {"on_each_member's_sign": {"agree": 2, "disagree": 0}, "on_each_pair's_order": {"agree": 0, "disagree": 0, "too_close_to_tell": 1}, "mean_difference": -49.6, "mean_absolute_difference_as_percent_of_the_mean_size": 41.7, "mean_absolute_difference_in_changes_between_members_as_percent_of_their_mean_size": null}, "LC-ωPBE-D3(BJ) against ωB97M-V": {"on_each_member's_sign": {"agree": 2, "disagree": 0}, "on_each_pair's_order": {"agree": 0, "disagree": 0, "too_close_to_tell": 1}, "mean_difference": 21.1, "mean_absolute_difference_as_percent_of_the_mean_size": 17.8, "mean_absolute_difference_in_changes_between_members_as_percent_of_their_mean_size": null}, "ωB97M-V in C-PCM against ωB97M-V": {"on_each_member's_sign": {"agree": 2, "disagree": 0}, "on_each_pair's_order": {"agree": 0, "disagree": 0, "too_close_to_tell": 1}, "mean_difference": -1.85, "mean_absolute_difference_as_percent_of_the_mean_size": 4.2, "mean_absolute_difference_in_changes_between_members_as_percent_of_their_mean_size": null}}}, {"quantity": "the path's highest free energy above the separate reactants at 25 °C, in kJ/mol", "methods_and_checks": ["Each cluster is a free molecule, whose name gives the bond that breaks after a dash, or as atoms 1 and 2 of its SMILES, and one step's rate isn't a film's etch rate. The functionals' values are def2-TZVPD single points by PySCF 2.15.1, in SMD water unless another continuum is named, on B3LYP-D4's structures, which a learned potential proposed, and with B3LYP-D4's vibrations. Any CCSD(T) is Psi4 1.11's DLPNO, with MP2's correction to the basis limit and ωB97M-V's solvation. The separate reactants are the cluster alone, and the etchant with its waters, each at 1 mol/L but for water, which is pure. Every method's barrier is along the path whose top is the lowest found by ωB97M-V, though it may start from a minimum beside that path, and every method's highest free energy is on that same path, which needn't be the lowest by the other methods. These calculations missed their check against measurements. ωB97M-V's barriers are 13 kJ/mol (17%) off on average for molecules in water, and order 49 of 53 clearly different pairs rightly, but its differences are about as far off as the measured ones are large. Against films' etch rates it's 27 kJ/mol (30%) off for Si, Ge and their compounds, and 44 (54%) too low for metals' oxides. It orders only 24 of 35 clear pairs of films rightly, and wrongly makes nitride faster than silica in dilute HF, and Ge slower than Si in H₂O₂.", "In our oxidations by peroxides, ωB97M-V is on average 14 kJ/mol (about 12% of the barrier) above CCSD(T) at 100 highest saddles whose O–O is over 1.7 Å, by up to 49, but on average level with it at 292 shorter ones. So a barrier with a long O–O is probably too high, and its choice between two mechanisms with unlike O–O lengths is unreliable.", "The products' complex is the lowest oxidised form that was found, which may lie further steps beyond the last saddle."], "members": [{"member": "Ge(GeH₃)(OH)F–GeH₃", "ωB97M-V": 119.1, "PBE0-D3(BJ)": 104.6, "r²SCAN-D4": 69.6, "LC-ωPBE-D3(BJ)": 139.6, "ωB97M-V in C-PCM": 112.2}, {"member": "Ge(GeH₃)F₂–GeH₃", "ωB97M-V": 118.7, "PBE0-D3(BJ)": 106.3, "r²SCAN-D4": 69.1, "LC-ωPBE-D3(BJ)": 140.5, "ωB97M-V in C-PCM": 121.9}], "agreement": {"margin": 4.0, "all methods": {"on_each_member's_sign": {"agree": 2, "disagree": 0}, "on_each_pair's_order": {"agree": 0, "disagree": 0, "too_close_to_tell": 1}}, "PBE0-D3(BJ) against ωB97M-V": {"on_each_member's_sign": {"agree": 2, "disagree": 0}, "on_each_pair's_order": {"agree": 0, "disagree": 0, "too_close_to_tell": 1}, "mean_difference": -13.5, "mean_absolute_difference_as_percent_of_the_mean_size": 11.3, "mean_absolute_difference_in_changes_between_members_as_percent_of_their_mean_size": null}, "r²SCAN-D4 against ωB97M-V": {"on_each_member's_sign": {"agree": 2, "disagree": 0}, "on_each_pair's_order": {"agree": 0, "disagree": 0, "too_close_to_tell": 1}, "mean_difference": -49.6, "mean_absolute_difference_as_percent_of_the_mean_size": 41.7, "mean_absolute_difference_in_changes_between_members_as_percent_of_their_mean_size": null}, "LC-ωPBE-D3(BJ) against ωB97M-V": {"on_each_member's_sign": {"agree": 2, "disagree": 0}, "on_each_pair's_order": {"agree": 0, "disagree": 0, "too_close_to_tell": 1}, "mean_difference": 21.1, "mean_absolute_difference_as_percent_of_the_mean_size": 17.8, "mean_absolute_difference_in_changes_between_members_as_percent_of_their_mean_size": null}, "ωB97M-V in C-PCM against ωB97M-V": {"on_each_member's_sign": {"agree": 2, "disagree": 0}, "on_each_pair's_order": {"agree": 0, "disagree": 0, "too_close_to_tell": 1}, "mean_difference": -1.85, "mean_absolute_difference_as_percent_of_the_mean_size": 4.2, "mean_absolute_difference_in_changes_between_members_as_percent_of_their_mean_size": null}}}, {"quantity": "the free energy of the whole reaction with the neutral reagent, between separate molecules with no explicit water at 25 °C, in kJ/mol", "methods_and_checks": ["Each cluster is a free molecule, whose name gives the bond that breaks after a dash, or as atoms 1 and 2 of its SMILES, and one step's rate isn't a film's etch rate. The functionals' values are def2-TZVPD single points by PySCF 2.15.1, in SMD water unless another continuum is named, on B3LYP-D4's structures, which a learned potential proposed, and with B3LYP-D4's vibrations. Any CCSD(T) is Psi4 1.11's DLPNO, with MP2's correction to the basis limit and ωB97M-V's solvation. The separate reactants are the cluster alone, and the etchant with its waters, each at 1 mol/L but for water, which is pure.", "Against eight measured equilibria, ωB97M-V's net reactions are 28 kJ/mol (109%) too favourable for the four in which HF replaces a borate's OH, and 6 (47%) off on average for the rest."], "members": [{"member": "Ge(GeH₃)(OH)F–GeH₃", "ωB97M-V": -375.8, "PBE0-D3(BJ)": -359.4, "r²SCAN-D4": -370.0, "LC-ωPBE-D3(BJ)": -374.9, "CCSD(T)": -383.1, "ωB97M-V in C-PCM": -371.4}, {"member": "Ge(GeH₃)F₂–GeH₃", "ωB97M-V": -375.6, "PBE0-D3(BJ)": -359.0, "r²SCAN-D4": -369.3, "LC-ωPBE-D3(BJ)": -375.0, "CCSD(T)": -383.1, "ωB97M-V in C-PCM": -371.4}], "agreement": {"margin": 4.0, "all methods": {"on_each_member's_sign": {"agree": 2, "disagree": 0}, "on_each_pair's_order": {"agree": 0, "disagree": 0, "too_close_to_tell": 1}}, "PBE0-D3(BJ) against ωB97M-V": {"on_each_member's_sign": {"agree": 2, "disagree": 0}, "on_each_pair's_order": {"agree": 0, "disagree": 0, "too_close_to_tell": 1}, "mean_difference": 16.5, "mean_absolute_difference_as_percent_of_the_mean_size": 4.4, "mean_absolute_difference_in_changes_between_members_as_percent_of_their_mean_size": null}, "r²SCAN-D4 against ωB97M-V": {"on_each_member's_sign": {"agree": 2, "disagree": 0}, "on_each_pair's_order": {"agree": 0, "disagree": 0, "too_close_to_tell": 1}, "mean_difference": 6.05, "mean_absolute_difference_as_percent_of_the_mean_size": 1.6, "mean_absolute_difference_in_changes_between_members_as_percent_of_their_mean_size": null}, "LC-ωPBE-D3(BJ) against ωB97M-V": {"on_each_member's_sign": {"agree": 2, "disagree": 0}, "on_each_pair's_order": {"agree": 0, "disagree": 0, "too_close_to_tell": 1}, "mean_difference": 0.75, "mean_absolute_difference_as_percent_of_the_mean_size": 0.2, "mean_absolute_difference_in_changes_between_members_as_percent_of_their_mean_size": null}, "CCSD(T) against ωB97M-V": {"on_each_member's_sign": {"agree": 2, "disagree": 0}, "on_each_pair's_order": {"agree": 0, "disagree": 0, "too_close_to_tell": 1}, "mean_difference": -7.4, "mean_absolute_difference_as_percent_of_the_mean_size": 2.0, "mean_absolute_difference_in_changes_between_members_as_percent_of_their_mean_size": null}, "ωB97M-V in C-PCM against ωB97M-V": {"on_each_member's_sign": {"agree": 2, "disagree": 0}, "on_each_pair's_order": {"agree": 0, "disagree": 0, "too_close_to_tell": 1}, "mean_difference": 4.3, "mean_absolute_difference_as_percent_of_the_mean_size": 1.1, "mean_absolute_difference_in_changes_between_members_as_percent_of_their_mean_size": null}}}]}